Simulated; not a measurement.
{"formula": "Mg6Ga5Bi", "space_group": "Cmmm", "property": "Bader charges", "method": {"name": "r²SCAN, with Bader's analysis of the density", "program": "our DFT code", "known_error": "In our tests on over 100 crystals, our DFT code's and VASP's mean charges of an element differed by 0.01 e in the median, and by about 0.3 e at most, in perchlorates, where our DFT code's match a calculation with all the electrons."}, "notes": ["Sites are numbered by element in the order of the structure's list, and are given only where an element's atoms differ by 0.05 e or more.", "A Bader charge is not an oxidation state: in a salt it's usually smaller, and in an alloy it also counts how the atoms share the space.", "Our own script averages the atoms' charges, and gives any maximum of the density on a bond between two like atoms of a non-metal or metalloid to those atoms.", "Electrons between the atoms, as in an electride, count as an atom's unless the density has a maximum there.", "The values leave out spin–orbit coupling."], "values": {"mean_charges_e": {"Mg": 1.5, "Ga": -1.48, "Bi": -1.6}, "charges_of_unlike_sites_e": {"Ga1": -1.67, "Ga2": -1.74, "Ga3": -1.13}, "mean_basin_volumes_Å3": {"Mg": 7.1, "Ga": 31.0, "Bi": 41.3}}, "structure": {"cell": {"a": 4.38, "b": 13.267, "c": 8.23}, "sites": [["Mg", "4k", 0, 0, 0.2303], ["Mg", "8n", 0, 0.3303, 0.2337], ["Ga", "2b", 0.5, 0, 0], ["Ga", "4i", 0, 0.1651, 0], ["Ga", "4j", 0, 0.1838, 0.5], ["Bi", "2c", 0.5, 0, 0.5]], "relaxed_in": "r²SCAN", "starting_structure": "a calculated one from the Alexandria database"}, "ground_state": {"method": "r²SCAN", "program": "our DFT code", "energy_above_hull_meV_per_atom": 102, "magnetic_order": "none"}, "run_times": {"this_property": ["Our DFT code, r²SCAN single point with Bader charges (12 atoms, 400 k-points): 13 s on 16 vCPUs (AMD EPYC)."]}}